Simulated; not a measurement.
{"title": "HF breaking the last Si–N back bond of (*N)SiF₃, with H₂O as the proton's relay, on amorphous Si₃N₄ with 4.3 F and 4.3 NH per nm² (after 2 HF), at site 1", "sort": "cleavage of the last back bond", "process": "chemical etching, by neutral molecules or atoms in a vacuum, with no ions, light or solvent", "equation": "(*N)SiF₃ + HF(g) + H₂O(g) → *NH + H₂O(g) + SiF₄(g)", "notation": "A star marks an atom that is bound to the rest of the solid, a dot a dangling bond, and (g) one molecule or atom in the gas.", "surface": "amorphous Si₃N₄ with 4.3 F and 4.3 NH per nm². The surface had already been through (*N)₃SiF + HF(g) → (*N)₂SiF₂ + *NH. Then came (*N)₂SiF₂ + HF(g) → (*N)SiF₃ + *NH. Each earlier step gave the lowest such product that a search found, whatever its barrier. The values are those of this slab's site 1 alone, and a glass's other sites can differ widely, even with the same formula.", "molecules": ["HF, hydrogen fluoride", "H₂O, water"], "series": [{"series": "A molecule breaks one of a surface atom's bonds (the etchant: HF; the surface: amorphous Si₃N₄ with 4.3 F and 4.3 NH per nm²; the site: 1; the bond: to *N (a back bond); the atom's end groups: F₃; the atom's bonds to the solid: 1; the earlier steps: 2 × HF)", "what_changes": "the proton's relay", "here": "H₂O"}, {"series": "A molecule breaks one of a surface atom's bonds (the etchant: HF; the proton's relay: H₂O; the atom's end groups: F₃; the atom's bonds to the solid: 1; the earlier steps: 2 × HF; the kind of bond: one to the solid)", "what_changes": "the surface and its site", "here": "amorphous Si₃N₄ with 4.3 F and 4.3 NH per nm²; site 1; (*N)SiF₃; bond to *N (a back bond)"}, {"series": "A molecule breaks one of a surface atom's bonds (the etchant: HF; the proton's relay: H₂O; the surface: amorphous Si₃N₄ with 4.3 F and 4.3 NH per nm²; the site: 1; the atom's end groups at first: F; the kind of bond: one to the solid; the earlier steps' gas: HF)", "what_changes": "the number of earlier steps on that atom", "here": "2, (*N)SiF₃, bond to *N (a back bond)"}], "method": {"slab": "The slab was cut from a glass that learned NEP potentials quenched from the melt, and that r²SCAN+rVV10 relaxed to zero stress. Its lower part is held, and the cut bonds there are capped with H. The learned PET-MAD-S 1.6 annealed both the glass and the slab's top, and r²SCAN+rVV10 then chose among several forms. For this record DFT relaxed all but the 39 held atoms of the slab's 99 (Si₃₁N₄₁H₂₀F₇), in a periodic cell of 10.73 by 10.87 Å at 87° (1.16 nm²) that is 25 Å high. The cell's sides and the held atoms' places were set beforehand, with our DFT code, another plane-wave PAW code.", "dft": "Plane-wave PAW DFT in VASP 6.6.1, with a cutoff of 500 eV, the Γ point alone, Gaussian smearing of 0.01 eV and a dipole correction. Each gas is one molecule in a box, at the same cutoff. The PAW datasets are VASP's F_GW_new, H_GW, N_GW_new, O_GW_new and Si, whose projectors are applied in real space on slabs. Structures were converged on r²SCAN+rVV10's own forces, to 0.03 eV/Å unless a doubt says otherwise, by our optimiser, in which a learned potential only chooses the next point. Each energy is then a single point from a fresh start, with its total moment held at a whole number. Where a closed shell on a slab had orbitals that polarise easily, or a narrow gap, a start with opposed moments was tried too, and a triplet if that won, if the gap was narrow or, in r²SCAN+rVV10, if one atom had filled and empty levels close together. A molecule with a small gap was tried at other total moments. Other methods began from r²SCAN+rVV10's moments, and on a slab kept an open shell's total. The lowest state is given, and that search can miss a lower one. The values in HSE06-D3(BJ), rev-vdW-DF2 and RPBE are such single points on r²SCAN+rVV10's structures, and not those methods' own minima or saddles. RPBE has no dispersion term, so can put a state that dispersion binds, as it does a large adsorbed molecule, far too high. Short launches in RPBE start each run, seed its spins, and print the charges of r²SCAN+rVV10's orbitals, which they then hold still. Their energies and forces, of which VASP can warn, aren't used. HSE06's exact exchange is on VASP's coarser grid (PRECFOCK = Fast), which by an estimate puts about 1% of such cases off by 0.02 to 0.05 eV, or over 10% of a small value.", "search": "Paths were searched with the potential PET-MAD (PET-MAD-S 1.6, learned from r²SCAN without spin), with D3(BJ) added. From 1 choice of reacting atoms it relaxed 153 poses with the bonds half made, tried to climb from 7 of them to saddles, and drove the bonds from 42 other starts, and found 4 paths, repeats included. 6 of the lowest paths were then tried in DFT. The record gives one that runs downhill from the gas if there is one, and otherwise the lowest, preferring those without side reactions. Each saddle has a negative curvature in DFT, and was followed down on both sides. A lower path, or another reaction altogether, may exist. Any barrier between the gas and the path's start wasn't searched for in DFT. Beside those counts, a second search from 23 new starts, with another learned potential, offered DFT two further paths. The path that is given came from it. The lowest product was also sought by a second search, from new starts. Adsorbed forms were then sought again, by 236 relaxations on PET-MAD, this time also keeping those in which a proton passes to a base. DFT relaxed none of the new forms.", "zero_point_terms": "They are harmonic, from the vibrations of 12 atoms at and around the reacting bonds, with all the others held. DFT's are from central differences of 0.03 Å, which soften the turning of an X–H, so that a free H₂'s or HF's reads up to about 200i cm⁻¹. "}, "known_errors": ["Where 17 saddles from the same search were set against experiments, mostly for small molecules on silicon and metals, r²SCAN+rVV10's energy from the gas was off by 0.38 eV on average (70% of their mean size), and too low in 16. Against seven measured activation energies of eliminations from silanes, halodisilanes and germanes in the gas, r²SCAN+rVV10 with zero-point terms was off by 0.18 eV on average (8%), and missed our mark on the changes between like reactions (0.28 eV off, or about 100% of their mean size). On those molecules ωB97M-V (7%) and CCSD(T) (5%) met our marks. The highest step of one atom's removal didn't predict the measured activation energies of eight whole etches of Si and SiO₂, and missed our mark. Three of those, all by halogens or their atoms, had a stage for which no path to a stable product was found, and the other five were off by 0.8 eV on average (about 80%). These checks, and any counts of repeated searches, are from calculations in our DFT code, another code. The quickest 26 of 28 steps that were searched afresh in both codes had the same sort of outcome, though in one a search found only a part of the path. Their r²SCAN+rVV10 barriers and other energies differed by a mean 0.018 eV (under 2%), and by at most 0.05 eV but for two reaction energies (0.13 and 0.28 eV), whose searches probably found different products. The other 2 weren't compared.", "In a random 44 steps with a whole barrier, a harder search from another seed moved that by a mean 0.04 eV (3%), and lowered no highest saddle by over 0.05 eV, but in two it found only a barrier 0.3 or 0.5 eV (5 or 48%) higher. Of eight with a partial or stray path, it lowered one by 1.05 eV (75% of those barriers' mean). Of 11 with no barrier, it gave a saddle in one. ", "Energies are electronic ones, extrapolated to no smearing, with no zero-point, thermal or entropy terms and no spin–orbit coupling. They hold for this slab and coverage, and the slab's size wasn't varied for this case.", "A lower adsorbed form may still lie nearby. ", "A surface that earlier steps prepared may not be in its lowest form. "], "doubts": ["This is one patch of 1.2 nm² of one glass, whose sites differ from each other and from other patches'. Its top has tetrahedra that share an edge, which may be unusually reactive.", "Some of these results are doubtful; see the notes after them."], "reacting_bonds": {"mechanism_searched": "The reacting Si atom gains F, and the N atom from which it parts gains H. The proton goes by way of H₂O, which takes it and gives up one of its own.", "site_and_mechanism": "by a relay", "bonds_to_form": ["Si71–F100", "O102–H101", "N70–H103"], "bonds_to_break": ["F100–H101", "O102–H103", "Si71–N70"]}, "outcome": "Two saddles were found on the path. The step's largest rise is from the path's end to the products apart.", "values": [{"quantity": "barrier", "definition": "The energy of saddle 1 less that of the adsorbed complex. It's the path's largest rise from a minimum to a later saddle. The path itself starts 0.43 eV above the latter, and no barrier between those two was calculated.", "eV": {"r²SCAN+rVV10": 1.02, "HSE06-D3(BJ)": 1.13, "rev-vdW-DF2": 1.03, "RPBE": 1.44}, "agreement": "The slab's 3 methods with dispersion span 0.11 eV, or 11% of r²SCAN+rVV10's value.", "zero_point_term_to_add_eV": {"r²SCAN+rVV10": 0.0}}, {"quantity": "saddle's energy from the gas", "definition": "The energy of saddle 1 less that of the reactants apart. It's negative where the saddle lies below the gas's level.", "eV": {"r²SCAN+rVV10": -0.18, "HSE06-D3(BJ)": 0.08, "rev-vdW-DF2": -0.04, "RPBE": 0.94}, "agreement": "The slab's 3 methods with dispersion disagree on the sign, and span 0.26 eV, or 144% of r²SCAN+rVV10's value. RPBE, without dispersion, has the opposite sign to r²SCAN+rVV10.", "zero_point_term_to_add_eV": {"r²SCAN+rVV10": 0.16}}, {"quantity": "reverse barrier", "definition": "The energy of saddle 1 less that of the path's end. It's the largest such rise on the way back from the path's end.", "eV": {"r²SCAN+rVV10": 1.55, "HSE06-D3(BJ)": 1.58, "rev-vdW-DF2": 1.48, "RPBE": 1.74}, "agreement": "The slab's 3 methods with dispersion span 0.10 eV, or 6% of r²SCAN+rVV10's value.", "zero_point_term_to_add_eV": {"r²SCAN+rVV10": -0.03}}, {"quantity": "largest rise", "definition": "Each method's own largest rise from one state to a later one, between the reactants and the products, among the states that it calculated. In r²SCAN+rVV10 it's from the path's end to the products apart.", "eV": {"r²SCAN+rVV10": 1.31, "HSE06-D3(BJ)": 1.24, "rev-vdW-DF2": 1.14, "RPBE": 1.44}, "agreement": "The slab's 3 methods with dispersion span 0.17 eV, or 13% of r²SCAN+rVV10's value.", "zero_point_term_to_add_eV": {"r²SCAN+rVV10": -0.11}}, {"quantity": "adsorption energy", "definition": "The energy of the adsorbed complex less that of the reactants apart. It's negative where the gas binds, before it reacts. Only places near the reacting sites were searched.", "eV": {"r²SCAN+rVV10": -1.2, "HSE06-D3(BJ)": -1.05, "rev-vdW-DF2": -1.08, "RPBE": -0.5}, "agreement": "The slab's 3 methods with dispersion agree on the sign, and span 0.15 eV, or 12% of r²SCAN+rVV10's value. RPBE, without dispersion, has the same sign as r²SCAN+rVV10.", "zero_point_term_to_add_eV": {"r²SCAN+rVV10": 0.17}}, {"quantity": "reaction energy", "definition": "The energy of the products apart less that of the reactants apart. It's negative where the step releases energy. The surface after was relaxed from this path's end, and may not be in its lowest form.", "eV": {"r²SCAN+rVV10": -0.42, "HSE06-D3(BJ)": -0.26, "rev-vdW-DF2": -0.39, "RPBE": -0.76}, "agreement": "The slab's 3 methods with dispersion agree on the sign, and span 0.16 eV, or 38% of r²SCAN+rVV10's value. RPBE, without dispersion, has the same sign as r²SCAN+rVV10.", "zero_point_term_to_add_eV": {"r²SCAN+rVV10": 0.08}}, {"quantity": "reaction energy before anything leaves", "definition": "The energy of the path's end less that of the reactants apart.", "eV": {"r²SCAN+rVV10": -1.73, "HSE06-D3(BJ)": -1.5, "rev-vdW-DF2": -1.53, "RPBE": -0.8}, "agreement": "The slab's 3 methods with dispersion agree on the sign, and span 0.23 eV, or 13% of r²SCAN+rVV10's value. RPBE, without dispersion, has the same sign as r²SCAN+rVV10.", "zero_point_term_to_add_eV": {"r²SCAN+rVV10": 0.19}}, {"quantity": "desorption energy of what leaves", "definition": "The energy of the products apart less that of the path's end. It includes the surface's relaxation afterwards, and no barrier to it was searched for.", "eV": {"r²SCAN+rVV10": 1.31, "HSE06-D3(BJ)": 1.24, "rev-vdW-DF2": 1.14, "RPBE": 0.04}, "agreement": "The slab's 3 methods with dispersion agree on the sign, and span 0.17 eV, or 13% of r²SCAN+rVV10's value. RPBE, without dispersion, has the same sign as r²SCAN+rVV10.", "zero_point_term_to_add_eV": {"r²SCAN+rVV10": -0.11}}], "rate_constants": {"about": "log₁₀ of rates in s⁻¹ over one saddle at one site, by harmonic transition-state theory. Each takes its method's energies, and r²SCAN+rVV10's quantum vibrations of the atoms that the zero-point terms cover, with those under 50 cm⁻¹ raised to that. The spread is that of the methods with dispersion. It isn't the whole error, since tunnelling, other paths, anharmonic motion and the other atoms' entropy are left out. None is given where a barrier is too low for the theory, or from a molecule that the method binds by under 3kT. They haven't been checked against measurements, and aren't rates of growth or etching.", "tables": [{"of": "From the adsorbed complex over saddle 1. The molecule can desorb instead, so this doesn't rank gases by how readily they react. Another stretch of the step rises by more than this barrier, so the whole step can be slower.", "rates": [{"celsius": 25, "log10_per_second": {"r²SCAN+rVV10": -6.5, "HSE06-D3(BJ)": -8.5, "rev-vdW-DF2": -6.8, "RPBE": -13.7}, "spread_in_decades": 2.0}, {"celsius": 250, "log10_per_second": {"r²SCAN+rVV10": 0.4, "HSE06-D3(BJ)": -0.7, "rev-vdW-DF2": 0.3, "RPBE": -3.7}, "spread_in_decades": 1.1}, {"celsius": 600, "log10_per_second": {"r²SCAN+rVV10": 4.1, "HSE06-D3(BJ)": 3.4, "rev-vdW-DF2": 4.0, "RPBE": 1.6}, "spread_in_decades": 0.7}]}, {"of": "Backwards from the path's end over saddle 1. The molecule can desorb instead, so this doesn't rank gases by how readily they react. ", "rates": [{"celsius": 25, "log10_per_second": {"r²SCAN+rVV10": -13.8, "HSE06-D3(BJ)": -14.3, "rev-vdW-DF2": -12.7, "RPBE": null}, "spread_in_decades": 1.6}, {"celsius": 250, "log10_per_second": {"r²SCAN+rVV10": -3.0, "HSE06-D3(BJ)": -3.3, "rev-vdW-DF2": -2.4, "RPBE": null}, "spread_in_decades": 0.9}, {"celsius": 600, "log10_per_second": {"r²SCAN+rVV10": 2.6, "HSE06-D3(BJ)": 2.4, "rev-vdW-DF2": 2.9, "RPBE": null}, "spread_in_decades": 0.5}]}]}, "notes": ["The search met a form of the surface 0.04 eV below the one that it began from, and energies count from the lower. A state that doesn't share that form may be too high by about as much.", "Where two minima follow each other on the path, the saddle between them wasn't located. They can differ in conformation or in bonding.", "A separate search over sites and conformers found no product of this equation alone that lies more than 0.05 eV below this path's."], "states": {"about": "All of these are r²SCAN+rVV10's, unless a key names another method. An atom's number is its place in the cell, and a bonded neighbour is any atom within about 1.3 times the sum of the covalent radii, which at a saddle can be a mere contact. Energies count from the surface before the step, with any arriving gas far away. An imaginary wavenumber is from DFT's curvature along a direction that the optimiser's model gave, so its size is roughly a lower limit. Stiff vibrations are the harmonic ones above 1300 cm⁻¹, of the atoms around the reacting bonds alone. A slab's gap and edges are those of the whole thin slab at its k-points, surface states and underside included, so they aren't the material's own. Where a molecule has no bound empty level, its LUMO is a state of its box. The dipole is the whole cell's, and is positive where its positive end is on top. Bader's charges are from VASP's smooth valence density, in basins that critic2 found, and in tests lay up to 0.23 e from those of our DFT code (about 6% of Si's, and 10% of H's). ", "in_order": [{"state": "the surface before the step", "is": "a minimum", "lengths_Å": {"Si71–N70": 1.68}, "bonded_neighbours_Å": {"N70": "Si71 1.68, Si69 1.72, Si60 1.77", "Si71": "F96 1.57, F98 1.57, F95 1.58, N70 1.68"}, "bader_charges_e": {"N70": -2.32, "Si71": 3.25}, "gap_eV": {"r²SCAN+rVV10": 4.22, "HSE06-D3(BJ)": 5.09}, "band_edges_from_the_vacuum_eV": {"r²SCAN+rVV10": {"highest_filled": -6.39, "lowest_empty": -2.17}, "HSE06-D3(BJ)": {"highest_filled": -7.08, "lowest_empty": -1.99}}, "dipole_e_Å": -0.7}, {"state": "the first arriving gas", "is": "a molecule of HF", "lengths_Å": {"F100–H101": 0.92}, "stiff_vibrations_per_cm": [4055], "bonded_neighbours_Å": {"F100": "H101 0.92", "H101": "F100 0.92"}, "bader_charges_e": {"F100": -0.77, "H101": 0.77}, "homo_lumo_gap_eV": {"r²SCAN+rVV10": 9.72, "HSE06-D3(BJ)": 10.73}}, {"state": "the second arriving gas", "is": "a molecule of H₂O", "lengths_Å": {"O102–H103": 0.96}, "stiff_vibrations_per_cm": [1629, 3778, 3882], "bonded_neighbours_Å": {"O102": "H103 0.96, H104 0.96", "H103": "O102 0.96"}, "bader_charges_e": {"O102": -1.25, "H103": 0.62}, "homo_lumo_gap_eV": {"r²SCAN+rVV10": 7.19, "HSE06-D3(BJ)": 7.95}}, {"state": "the adsorbed complex", "is": "a minimum off the path, the lowest that was found with the gas whole, which may lie at another site", "energy_eV": -1.2, "lengths_Å": {"O102–H101": 1.49, "F100–H101": 0.99, "O102–H103": 0.97, "H103–F92": 2.06, "F100–H87": 2.09}, "stiff_vibrations_per_cm": [1652, 2815, 3711, 3786], "bonded_neighbours_Å": {"H87": "N68 1.02", "F92": "Si62 1.61", "F100": "H101 0.99", "H101": "F100 0.99", "O102": "H104 0.97, H103 0.97", "H103": "O102 0.97"}, "bader_charges_e": {"H87": 0.51, "F92": -0.86, "F100": -0.81, "H101": 0.74, "O102": -1.25, "H103": 0.65, "sum over the atoms from the gas": 0.01}, "gap_eV": {"r²SCAN+rVV10": 4.18, "HSE06-D3(BJ)": 5.08}, "dipole_e_Å": -0.62}, {"state": "the path's start", "is": "a minimum", "energy_eV": -0.77, "lengths_Å": {"Si71–F100": 3.06, "O102–H101": 1.55, "N70–H103": 2.81, "F100–H101": 0.97, "O102–H103": 0.98, "Si71–N70": 1.68}}, {"state": "saddle 1", "is": "a saddle", "energy_eV": -0.18, "lengths_Å": {"Si71–F100": 1.77, "O102–H101": 1.04, "N70–H103": 1.58, "F100–H101": 1.45, "O102–H103": 1.09, "Si71–N70": 1.79}, "angles_deg": {"H101–F100–Si71": 109, "N70–Si71–F100": 89, "F100–H101–O102": 145, "H103–O102–H101": 92, "O102–H103–N70": 158, "Si71–N70–H103": 97}, "imaginary_wavenumber_per_cm": 329, "stiff_vibrations_per_cm": [1332, 1457, 1634, 2031, 2739, 3622], "bonded_neighbours_Å": {"N70": "Si69 1.73, Si71 1.79, Si60 1.79", "Si71": "F95 1.60, F98 1.61, F96 1.66, F100 1.77, N70 1.79", "F100": "Si71 1.77", "H101": "O102 1.04", "O102": "H104 0.97, H101 1.04, H103 1.09", "H103": "O102 1.09"}, "bader_charges_e": {"N70": -2.24, "Si71": 3.27, "F100": -0.83, "H101": 0.71, "O102": -1.3, "H103": 0.63}, "gap_eV": {"r²SCAN+rVV10": 4.16, "HSE06-D3(BJ)": 5.05}, "dipole_e_Å": -0.71}, {"state": "intermediate 1", "is": "a minimum", "energy_eV": -0.77, "lengths_Å": {"Si71–F100": 1.67, "O102–H101": 0.97, "N70–H103": 1.04, "F100–H101": 2.12, "O102–H103": 1.83, "Si71–N70": 1.88}}, {"state": "intermediate 2", "is": "a minimum", "energy_eV": -0.79, "lengths_Å": {"Si71–F100": 1.65, "O102–H101": 0.97, "N70–H103": 1.03, "F100–H101": 1.9, "O102–H103": 2.23, "Si71–N70": 1.98}}, {"state": "saddle 2", "is": "a saddle", "energy_eV": -0.75, "lengths_Å": {"Si71–F100": 1.63, "O102–H101": 0.97, "N70–H103": 1.04, "F100–H101": 2.64, "O102–H103": 1.97, "Si71–N70": 1.99}, "angles_deg": {"H101–F100–Si71": 89, "N70–Si71–F100": 83, "F100–H101–O102": 105, "H103–O102–H101": 93, "O102–H103–N70": 158, "Si71–N70–H103": 95}, "stiff_vibrations_per_cm": [1618, 3198, 3738, 3844], "bonded_neighbours_Å": {"N70": "H103 1.04, Si69 1.78, Si60 1.85, Si71 1.99", "Si71": "F95 1.60, F98 1.62, F96 1.63, F100 1.63, N70 1.99", "F100": "Si71 1.63", "H101": "O102 0.97", "O102": "H104 0.96, H101 0.97", "H103": "N70 1.04"}, "bader_charges_e": {"N70": -2.03, "Si71": 3.27, "F100": -0.85, "H101": 0.66, "O102": -1.27, "H103": 0.5}, "gap_eV": {"r²SCAN+rVV10": 4.26, "HSE06-D3(BJ)": 5.11}, "dipole_e_Å": -0.57}, {"state": "intermediate 3", "is": "a minimum", "energy_eV": -1.14, "lengths_Å": {"Si71–F100": 1.56, "O102–H101": 0.96, "N70–H103": 1.02, "F100–H101": 5.6, "O102–H103": 2.67, "Si71–N70": 3.82}}, {"state": "the path's end", "is": "a minimum", "energy_eV": -1.73, "lengths_Å": {"Si71–F100": 1.62, "O102–H101": 0.97, "N70–H103": 1.01, "F100–H101": 3.02, "O102–H103": 4.17, "Si71–N70": 3.88}, "stiff_vibrations_per_cm": [1645, 3532, 3717, 3801], "bonded_neighbours_Å": {"N70": "H103 1.01, Si69 1.70, Si60 1.75", "Si71": "F95 1.60, F96 1.62, F100 1.62, F98 1.63, N72 1.97", "F100": "Si71 1.62", "H101": "O102 0.97", "O102": "H104 0.97, H101 0.97", "H103": "N70 1.01"}, "bader_charges_e": {"N70": -2.0, "Si71": 3.28, "F100": -0.86, "H101": 0.65, "O102": -1.29, "H103": 0.49}, "gap_eV": {"r²SCAN+rVV10": 4.31, "HSE06-D3(BJ)": 5.09}, "dipole_e_Å": -0.93, "other_bonds_since_the_reactants": "Si71–N72 formed"}, {"state": "the surface after the step", "is": "a minimum", "lengths_Å": {"N70–H103": 1.01}, "stiff_vibrations_per_cm": [3562], "bonded_neighbours_Å": {"N70": "H103 1.01, Si69 1.71, Si60 1.74", "H103": "N70 1.01"}, "bader_charges_e": {"N70": -2.0, "H103": 0.47}, "gap_eV": {"r²SCAN+rVV10": 4.2, "HSE06-D3(BJ)": 5.07}, "band_edges_from_the_vacuum_eV": {"r²SCAN+rVV10": {"highest_filled": -5.72, "lowest_empty": -1.51}, "HSE06-D3(BJ)": {"highest_filled": -6.39, "lowest_empty": -1.33}}, "dipole_e_Å": -0.27}, {"state": "the first leaving gas", "is": "a molecule of H₂O", "lengths_Å": {"O102–H101": 0.96}, "stiff_vibrations_per_cm": [1635, 3780, 3883], "bonded_neighbours_Å": {"H101": "O102 0.96", "O102": "H101 0.96, H104 0.96"}, "bader_charges_e": {"H101": 0.61, "O102": -1.23}, "homo_lumo_gap_eV": {"r²SCAN+rVV10": 7.19, "HSE06-D3(BJ)": 7.95}}, {"state": "the second leaving gas", "is": "a molecule of SiF₄", "lengths_Å": {"Si71–F100": 1.56}, "bonded_neighbours_Å": {"Si71": "F98 1.56, F96 1.56, F95 1.56, F100 1.56", "F100": "Si71 1.56"}, "bader_charges_e": {"Si71": 3.3, "F100": -0.82}, "homo_lumo_gap_eV": {"r²SCAN+rVV10": 10.5, "HSE06-D3(BJ)": 11.51}}]}, "structures": {"about": "Positions in Å of the reacting groups and the atoms that hold them, with the vacuum along +z. The minima and saddles are r²SCAN+rVV10's. The slab is periodic in its plane, so two bonded atoms may be printed a cell apart.", "the path's start": "Si60 4.43 10.65 12.31; Si69 2.19 9.29 12.91; N70 3.20 10.52 13.55; Si71 2.84 11.32 14.98; N72 0.93 8.68 13.92; F95 2.95 10.45 16.28; F96 1.35 11.86 14.94; F98 3.73 12.61 15.17; F100 5.83 10.70 15.26; H101 5.49 9.81 15.46; O102 4.85 8.40 15.35; H103 4.91 8.45 14.38; H104 5.47 7.71 15.61", "saddle 1": "Si60 4.48 10.62 12.26; Si69 2.20 9.28 12.93; N70 3.40 10.31 13.65; Si71 3.07 11.30 15.09; N72 0.94 8.65 13.93; F95 2.51 10.47 16.34; F96 1.56 11.75 14.59; F98 3.54 12.84 15.17; F100 4.71 10.93 15.68; H101 4.88 9.49 15.69; O102 4.65 8.61 15.20; H103 4.16 9.14 14.39; H104 5.46 8.16 14.88", "saddle 2": "Si60 4.51 10.63 12.21; Si69 2.19 9.25 12.95; N70 3.37 10.38 13.65; Si71 2.82 11.68 15.05; N72 0.94 8.59 13.94; F95 2.92 10.64 16.25; F96 1.31 11.48 14.46; F98 2.40 13.10 15.70; F100 4.36 12.20 14.89; H101 5.17 10.03 16.16; O102 5.50 9.45 15.46; H103 3.98 9.83 14.28; H104 5.75 8.62 15.90", "the path's end": "Si60 4.49 10.64 12.26; Si69 2.22 9.34 12.87; N70 3.25 10.54 13.50; Si71 0.14 9.41 15.52; N72 0.94 8.58 13.93; F95 1.55 9.25 16.25; F96 -0.88 8.15 15.46; F98 -0.63 10.07 16.79; F100 -0.08 10.72 14.61; H101 8.05 10.34 16.10; O102 7.49 9.96 15.41; H103 3.47 10.55 14.48; H104 7.74 9.03 15.41"}, "notes_on_the_results": {"doubts": ["The path's start lies 0.43 eV above the adsorbed complex. No path up to it was converged, so a higher saddle may lie there."]}, "run_times": ["search for the lowest product with the learned potential PET-MAD and D3(BJ), 4 runs (97 to 104 atoms): 284 to 396 s each on 16 vCPUs (AMD EPYC, Intel Xeon).", "r²SCAN+rVV10 relaxation in VASP, with the learned potential PET-MAD choosing the steps, 2 runs (95 to 97 atoms): 328 to 342 s each on 16 vCPUs (AMD EPYC).", "r²SCAN+rVV10 single point in VASP, after a rough start in RPBE, 23 runs (95 to 104 atoms): 145 to 576 s each on 32 vCPUs (AMD EPYC, Intel Xeon).", "r²SCAN+rVV10 relaxation of a molecule in VASP, with the learned potential PET-MAD choosing the steps, 5 runs (2 to 5 atoms): 79 to 159 s each on 8 vCPUs (AMD EPYC).", "r²SCAN+rVV10 single point of a molecule in VASP, after a rough start in RPBE, 5 runs (2 to 5 atoms): 74 to 94 s each on 8 vCPUs (AMD EPYC).", "r²SCAN+rVV10 relaxation in VASP, with the learned potential PET-MAD choosing the steps, 14 runs (96 to 104 atoms): 197 to 649 s each on 32 vCPUs (AMD EPYC, Intel Xeon).", "relaxations with the learned potential PET-MAD and D3(BJ) (99 atoms): 523 s on 8 vCPUs (AMD EPYC).", "search for the step's paths with the learned potential PET-MAD and D3(BJ) (104 atoms): 11,417 s on 16 vCPUs (AMD EPYC).", "starts for a second search with the learned potential PET-MAD and D3(BJ) (104 atoms): 408 s on 8 vCPUs (AMD EPYC).", "searches for saddles and their ends with a learned potential, and not DFT (104 atoms): 235 s on one shared H100.", "single points on a second search's paths with the learned potential PET-MAD and D3(BJ) (104 atoms): 205 s on 4 vCPUs (Intel Xeon).", "r²SCAN+rVV10 search for saddles and their ends in VASP, with the learned potential PET-MAD choosing the steps, 2 runs (104 atoms): 2,582 to 16,606 s each on 32 vCPUs (AMD EPYC, Intel Xeon).", "first guesses at the step's saddles with the learned potential PET-MAD and D3(BJ) (101 atoms): 442 s on 16 vCPUs (AMD EPYC).", "relaxations with a learned potential, and not DFT (96 atoms): 17 s on one shared H100.", "checks of the proposed structures with the learned potential PET-MAD and D3(BJ) (101 atoms): 64 s on 8 vCPUs (AMD EPYC).", "rev-vdW-DF2 single point of a molecule in VASP, after a rough start in RPBE, 4 runs (2 to 5 atoms): 25 to 38 s each on 8 vCPUs (AMD EPYC, Intel Xeon).", "RPBE single point of a molecule in VASP, after a rough start in RPBE, 4 runs (2 to 5 atoms): 13 to 20 s each on 8 vCPUs (AMD EPYC, Intel Xeon).", "HSE06-D3(BJ) single point of a molecule in VASP, after a rough start in RPBE, 4 runs (2 to 5 atoms): 19 to 30 s each on 8 vCPUs (AMD EPYC, Intel Xeon).", "rev-vdW-DF2 single point in VASP, after a rough start in RPBE, 6 runs (96 to 104 atoms): 96 to 528 s each on 16 vCPUs (AMD EPYC).", "RPBE single point in VASP, after a rough start in RPBE, 6 runs (96 to 104 atoms): 77 to 134 s each on 16 vCPUs (AMD EPYC).", "HSE06-D3(BJ) single point in VASP, after a rough start in RPBE, 6 runs (96 to 104 atoms): 181 to 386 s each on 32 vCPUs (AMD EPYC, Intel Xeon).", "r²SCAN+rVV10 force constants by finite differences in VASP, 6 runs (96 to 104 atoms): 1,190 to 4,497 s each on 32 vCPUs (AMD EPYC, Intel Xeon).", "r²SCAN+rVV10 force constants by finite differences in VASP, 4 runs (2 to 5 atoms): 263 to 644 s each on 8 vCPUs (AMD EPYC, Intel Xeon).", "search for adsorbed complexes with the learned potential PET-MAD and D3(BJ), 2 runs (104 atoms): 489 to 502 s each on 16 vCPUs (AMD EPYC, Intel Xeon)."]}